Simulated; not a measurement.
{"property": "core-level binding energies and their shifts (XPS)", "molecule": "B(OEt)3", "molecule_name": "triethoxyborane", "structure_from": "One conformer of a single free molecule, which r²SCAN+rVV10 in our DFT code relaxed from the learned potential OrbMol's. Some such vapours are largely dimers, and some of these compounds may never have been made.", "series": ["Core levels of compounds of B, as free molecules, changing the ligands", "Core levels of the compounds M(OEt)3, as free molecules, changing the central atom M"], "definition": "A binding energy is the energy that takes one electron out of that atom's core shell, with the other electrons relaxed and the nuclei held, as in the main line of an X-ray photoelectron spectrum (XPS). It counts from the vacuum level. A shift is this line less the other, so that a positive one is a higher binding energy. Its initial-state part is the change in the depth of the shell's Kohn–Sham level without a hole, and its final-state part is the rest, which is negative where the hole is better screened. Satellites, multiplets and vibrations are left out.", "method": "Plane-wave PAW DFT in VASP 6.6.1, in r²SCAN, HSE06, RPBE and PBEsol, all on that one structure, with a cutoff of 450 eV, real-space projectors, Gaussian smearing of 0.05 eV and a cube 18 Å wide, with the Coulomb kernel cut off. The PAW files are B, C, O and H. Each energy is the difference of two self-consistent total energies, with and without the hole (ΔSCF). The hole is spherical and has no spin, and the rest of the core is frozen. The runs have no spin. The electron leaves the molecule. With a hole the bands' fillings are held, with few or no empty bands, so VASP's warnings of too few bands and of their order are expected. The energy is minimised until a step gains under 3 meV, or for at most 40 steps (twice, if those still gain over 30), in PBEsol from the ground state's orbitals, and then in each other functional from the last one's. That aims at the state which grows out of the ground state, though where the hole pulls an empty level down, electrons can drift into it. Charges are Bader's, from critic2, and count the hole's own. They're only a rough guide to a shift, since a hole makes its atom's basin swell, and the border between two atoms of one element moves easily.", "scale": "The calculation gives only differences, so each functional is made to match one measured line of each element, which no shift depends on: B 1s at 199.98 eV in BCl3 gas (as given by Beach, 1985); C 1s at 290.84 eV in CH4 gas (as given by Wang and Chong, 2025); O 1s at 539.9 eV in H2O gas (as given by Ozaki et al., 2016).", "known_errors": "Our lab check was on free molecules. r²SCAN missed 90 measured shifts between two gases or two atoms of one by 0.14 eV on average, or 7% of their mean size (HSE06 by 0.16 eV, RPBE by 0.21 eV and PBEsol by 0.17 eV), and by 0.8 at most, and had the right sign in 86 of the 86 of 0.2 eV or more. That met our own marks. On the molecules by which we chose the PAW files, r²SCAN's shifts differed on average from those of all-electron PySCF, whose whole core relaxes, by 0.10 eV for B (3%; 5 molecules; 0.12 eV in the final-state part alone), 0.05 eV for C (1%; 10 molecules; 0.03 eV in the final-state part alone) and 0.03 eV for O (2%; 8 molecules; 0.05 eV in the final-state part alone). A line also depends on its structure: bonds 0.02 Å shorter moved one molecule's Hf 4f by 0.22 eV.", "lines": [{"line": "B 1s", "atom": "B1", "which_is": "B bonded to 3 O", "atoms_like_it_with_itself": 1, "bond_lengths_ang": {"O": [1.37, 1.37, 1.37]}, "binding_energy_eV": {"r²SCAN": 197.6, "HSE06": 197.52, "RPBE": 197.61, "PBEsol": 197.61}, "shifts": [{"from": "free BCl3's B bonded to 3 Cl", "eV": {"r²SCAN": -2.38, "HSE06": -2.46, "RPBE": -2.37, "PBEsol": -2.37}, "initial-state_part_in_r²SCAN_eV": -2.96, "final-state_part_in_r²SCAN_eV": 0.58}], "in_r²SCAN": {"bader_charge_without_and_with_the_hole_e": [2.35, 2.07]}}, {"line": "C 1s", "atom": "C2", "which_is": "C bonded to 3 H and C", "atoms_like_it_with_itself": 3, "bond_lengths_ang": {"H": [1.09, 1.09, 1.09], "C": [1.51]}, "binding_energy_eV": {"r²SCAN": 290.51, "HSE06": 290.52, "RPBE": 290.46, "PBEsol": 290.53}, "shifts": [{"from": "free CH4's C bonded to 4 H", "eV": {"r²SCAN": -0.33, "HSE06": -0.32, "RPBE": -0.38, "PBEsol": -0.31}, "initial-state_part_in_r²SCAN_eV": 0.22, "final-state_part_in_r²SCAN_eV": -0.55}], "in_r²SCAN": {"bader_charge_without_and_with_the_hole_e": [0.11, -1.07]}}, {"line": "C 1s", "atom": "C3", "which_is": "C bonded to 2 H, O and C", "atoms_like_it_with_itself": 3, "bond_lengths_ang": {"H": [1.09, 1.09], "O": [1.43], "C": [1.51]}, "binding_energy_eV": {"r²SCAN": 292.01, "HSE06": 292.05, "RPBE": 291.89, "PBEsol": 292.01}, "shifts": [{"from": "free CH4's C bonded to 4 H", "eV": {"r²SCAN": 1.17, "HSE06": 1.21, "RPBE": 1.05, "PBEsol": 1.17}, "initial-state_part_in_r²SCAN_eV": 1.82, "final-state_part_in_r²SCAN_eV": -0.65}], "in_r²SCAN": {"bader_charge_without_and_with_the_hole_e": [0.5, -0.57]}}, {"line": "O 1s", "atom": "O4", "which_is": "O bonded to B and C", "atoms_like_it_with_itself": 3, "bond_lengths_ang": {"B": [1.37], "C": [1.43]}, "binding_energy_eV": {"r²SCAN": 537.93, "HSE06": 537.93, "RPBE": 537.82, "PBEsol": 538.04}, "shifts": [{"from": "free H2O's O bonded to 2 H", "eV": {"r²SCAN": -1.97, "HSE06": -1.97, "RPBE": -2.08, "PBEsol": -1.86}, "initial-state_part_in_r²SCAN_eV": -0.21, "final-state_part_in_r²SCAN_eV": -1.76}], "in_r²SCAN": {"bader_charge_without_and_with_the_hole_e": [-1.38, -0.78]}}], "agreement_of_the_functionals": {"shifts_whose_sign_they_agree_on": 4, "shifts_whose_sign_they_disagree_on": 0, "their_mean_span": "0.13 eV, or 9% of the shifts' mean size"}, "structure": {"about": "In Å. The atoms with lines are numbered.", "atoms": ["B1 0.00 0.00 0.00", "C2 0.73 1.93 2.42", "C3 -0.92 0.81 -2.09", "O4 -0.83 -0.19 -1.07", "C -2.02 -2.02 1.43", "C -0.63 -2.19 0.84", "O 0.12 -0.98 0.95", "H -2.58 -1.28 0.87", "H -2.56 -2.97 1.38", "H -1.95 -1.71 2.47", "H -0.69 -2.49 -0.21", "H -0.07 -2.94 1.38", "C 0.18 0.65 -3.11", "H 0.16 -0.35 -3.55", "H 0.06 1.38 -3.91", "H 1.16 0.81 -2.65", "H -0.89 1.80 -1.64", "H -1.90 0.67 -2.56", "C 1.54 1.38 1.27", "O 0.71 1.16 0.12", "H 0.23 2.86 2.13", "H 1.38 2.15 3.27", "H -0.02 1.21 2.74", "H 2.03 0.45 1.55", "H 2.30 2.10 0.95"]}, "run_times": ["the ground state of a molecule in VASP, in PBEsol and then RPBE and then r²SCAN and then HSE06 (25 atoms): 318 s on 16 vCPUs (AMD EPYC).", "a core hole of a molecule in VASP, in PBEsol and then RPBE and then r²SCAN and then HSE06, 4 runs (25 atoms): 269 to 300 s each on 16 vCPUs (AMD EPYC, Intel Xeon)."]}